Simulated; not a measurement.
{"formula": "PdPt6In", "space_group": "P4/mmm", "property": "plasma frequency and Fermi velocity", "method": {"name": "r²SCAN", "program": "The DFT code and BoltzTraP2 26.3.1", "known_error": "In our tests on 28 metals, its plasma frequencies missed the measured ones by 13% in the median and were mostly too high, most of all in the magnets Fe and FeSn, at 1.7 and 2.6 times the measured."}, "notes": ["BoltzTraP2 interpolated the bands from 2556 irreducible k-points. The sums over the Fermi surface are at 300 K, without spin–orbit coupling. The plasma frequency is Drude's, unscreened. All electrons are taken to have one mean free path λ, which isn't calculated. Correlations that make electrons heavier are left out."], "values": {"plasma_frequency_eV": 5.52, "rms_fermi_velocity_1e5_m_per_s": 4.09, "resistivity_times_mean_free_path_1e-16_ohm_m2": 7.29, "lowest_plasma_frequency_eV": 5.35, "highest_plasma_frequency_eV": 5.6, "resistivity_times_mean_free_path_along_best_axis_1e-16_ohm_m2": 7.17, "resistivity_times_mean_free_path_along_worst_axis_1e-16_ohm_m2": 7.53}, "structure": {"cell": {"a": 3.98, "c": 7.911}, "sites": [["Pd", "1a", 0, 0, 0], ["Pt", "1c", 0.5, 0.5, 0], ["Pt", "1d", 0.5, 0.5, 0.5], ["Pt", "4i", 0, 0.5, 0.2466], ["In", "1b", 0, 0, 0.5]], "relaxed_in": "r²SCAN", "starting_structure": "a calculated one from the Alexandria database"}, "ground_state": {"method": "r²SCAN", "program": "dft", "energy_above_hull_meV_per_atom": 13, "magnetic_order": "none"}, "notes_on_the_results": {"notes": ["The plasma frequency is 5.60 eV in the ab plane and 5.35 along c, with a root mean square of 5.52. On their own k-mesh, these sums have 1.09 states per eV and atom at the Fermi level.", "The resistivity times λ is 7.17 × 10⁻¹⁶ Ω m² in the ab plane and 7.53 along c, with a harmonic mean of 7.29."]}, "run_times": {"this_property": ["r²SCAN single point with band energies, 2 runs (8 atoms, 384 k-points): 14 s (bands at 72 k-points) and 22 s (bands at 165 k-points) on 4 vCPUs (AMD EPYC).", "r²SCAN single point with band energies, 9 runs (8 atoms, 384 k-points): from 13 s (bands at 320 k-points) to 20 s (bands at 852 k-points) on 16 vCPUs (AMD EPYC), summing to 2.3 min.", "BoltzTraP2, band interpolation and Boltzmann transport, 5 runs (8 atoms): from 7 s (8 bands, 72 irreducible k-points) to 57 s (9 bands, 2,556 irreducible k-points) on 4 vCPUs (Intel Xeon), summing to 94 s.", "Together these used 45 vCPU-minutes."]}}